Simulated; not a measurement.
{"formula": "SrNb2O6", "space_group": "P-31m", "property": "relaxed structure and formation energy", "method": {"name": "r²SCAN", "program": "dft", "known_error": "On oxides and halides in our tests, it missed measured formation enthalpies by 0.07 eV per atom and volumes by 1% on average. Its competing phases and elements may have used any of our builds. Put on one zero, their energies agreed within 0.13 meV per atom in nine of ten, but about one magnetic run in fifty ended in another state."}, "notes": ["The hull is built from a list of measured and predicted phases of these elements, in the same method. Most of those were relaxed by a learned potential and then loosely by DFT, which in a few left the potential's cell as it was.", "In our tests the cohesive energies of 22 transition metals missed by 0.4 eV per atom on average, and a compound carries its elements' errors in proportion.", "The formation energy is relative to fcc Sr (ferromagnetic in r²SCAN, unlike the real metal; the moments lower that metal by about 8 meV per Sr atom), bcc Nb and O₂ molecules.", "In a wide-gap oxide of Ti, V, Nb, Ta, Mo or W, the gap in r²SCAN is typically 0 to 15% below the measured edge of absorption, by our tests."], "caution": "Some of these results are doubtful; see the notes after them.", "values": {"formation_energy_eV_per_atom": -3.097, "energy_above_hull_meV_per_atom": 34, "cohesive_energy_eV_per_atom": 6.62, "band_gap_eV": 4.22, "gap_is_direct": true, "least_direct_gap_eV": 4.22, "density_g_per_cm3": 4.73, "volume_Å3_per_atom": 14.4, "magnetic_order": "none", "dimensions_of_bonding": 3, "is_polar": false, "nearest_neighbours_Å": {"Nb–O": 1.99, "Sr–O": 2.55}, "neighbours": {"Sr": "6 O at 2.55 Å [SrO₆ octahedron, angles 87 to 93°]", "Nb": "6 O at 1.99 Å [NbO₆ octahedron, angles 79 to 97°]", "O": "2 Nb at 1.99 Å (101° apart) and 1 Sr at 2.55 Å"}, "shortest_distances_of_other_pairs_Å": {"Nb–Nb": 3.07}, "lowest_mixture_of_other_formulas": [{"formula": "SrNb4O11", "space_group": "P6_322", "share_of_atoms": 0.593, "formation_energy_eV_per_atom": -3.028, "structure_is_by_analogy": true}, {"formula": "Sr2Nb2O7", "space_group": "Cmc2_1", "share_of_atoms": 0.407, "formation_energy_eV_per_atom": -3.201, "structure_is_from": "the Materials Project"}], "energy_above_that_mixture_meV_per_atom": 2}, "measured": ["Measured on SrNb2O6 (P21/c): band gap 4.18 eV (powder, UV-vis diffuse reflectance absorption edge).", "Measured on SrNb2O6 (monoclinic, P21/c): density 5.11 g/cm³ (298 K).", "Measured on SrNb2O6 (P21/c): density 5.174 g/cm³ (from XRD lattice parameters).", "Measured on SrNb2O6 (P21/c): volume 13.18 Å³/atom (diffraction)."], "structure": {"cell": {"a": 5.314, "c": 5.299}, "sites": [["Sr", "1a", 0, 0, 0], ["Nb", "2d", "1/3", "2/3", 0.5], ["O", "6k", 0.3817, 0, 0.293]], "relaxed_in": "r²SCAN", "before_relaxation": {"source": "a calculated one from the Alexandria database", "space_group": "P-31m", "cell": {"a": 5.382, "c": 5.375}, "sites": [["Sr", "1a", 0, 0, 0], ["Nb", "2d", "1/3", "2/3", 0.5], ["O", "6k", 0.3801, 0, 0.2923]]}}, "notes_on_the_results": {"notes": ["A learned potential took the relaxation's first steps, and DFT finished it. Its relaxation looked for no distortion of lower symmetry, except any that an order of spins or orbitals brings. A separate calculation of its harmonic phonons, in the same method, gave an imaginary mode. That may mean that the crystal would distort at 0 K. These values are for the structure as given.", "Through its 6 O, Sr shares corners with 12 Nb. Through its 6 O, Nb shares edges with 3 Nb, and corners with 6 Sr.", "The crystal lies 34 meV per atom above another structure of this formula, a measured one (COD 1530911) in space group P2_1/c. That structure has a formation energy of −3.131 eV per atom and 13.3 Å³ per atom, and is listed with 36 atoms in its primitive cell. On its own mesh of k-points, that structure's gap is 3.5 eV in r²SCAN.", "No moments survive from a start with parallel spins.", "The band gap is direct, at M. The valence bands are as high at Γ, to within 0.01 eV."]}, "run_times": {"relaxation_and_ground_state": ["The learned potential PET-MAD, first guess at the structure, which DFT may not use (9 atoms): 10 s on 4 vCPUs (Intel Xeon).", "r²SCAN single point, 2 runs (9 atoms): 6 s (81 k-points, spin-polarised) and 11 s (7×7×7 k-mesh) on 4 vCPUs (AMD EPYC).", "r²SCAN relaxation (9 atoms, 81 k-points, 6 steps): 9 s on 4 vCPUs (AMD EPYC).", "r²SCAN single point with band energies, 2 runs (9 atoms, 81 k-points): 7 s (bands at 33 k-points) and 12 s (bands at 66 k-points) on 4 vCPUs (AMD EPYC).", "Together these used 3.7 vCPU-minutes."]}}